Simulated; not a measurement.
{"formula": "ZrNi2Pt", "space_group": "P4/mmm", "property": "orbital make-up of the electronic states", "method": {"name": "r²SCAN, with Löwdin's projections of the states", "program": "our DFT code", "known_error": "In our tests on 61 crystals, our DFT code and VASP agreed within 0.05 eV on a centre and 1 point on a share nine times in ten, but another choice of orbitals often changes a share by 10 to 60% of itself, and typically moves a centre by 0.1 eV, or by 0.3 for an early metal's d and 0.7 for a metal's p."}, "notes": ["Our DFT code projects the states on free atoms' orbitals, made orthogonal by Löwdin's method, and our own script averages over energy, so counts and shares are approximate.", "A shell's centre is the mean energy of the middle 80% of its filled states, over all its element's atoms, and its marks are the means around their 10% and 90% points. Its count includes its share of the bonds, so a formally empty shell has one too.", "Energies are from the Fermi level, and states are counted down to −12 eV, or −17 for Zr 4d. A shell may have gaps between its marks, so its centre is a mean and needn't be a level. Weight in a distant band can pull a mark far out, and the centre too.", "Densities of states are of both spins, and are converged to about 5%, except beside narrow peaks and in dips. Those at the Fermi level are averaged over about 0.1 eV, so beside a steep edge they take in its tail.", "The rest of the states lies in shells that aren't named, such as most elements' outer s, or in no orbital, as between the atoms. Most metals' empty p shells aren't projected on, so their neighbours' counts and shares take in part of that weight.", "These states are calculated without spin–orbit coupling, which would split Pt 5d."], "structure": {"cell": {"a": 3.87, "c": 3.755}, "sites": [["Zr", "1a", 0, 0, 0], ["Ni", "2e", 0, 0.5, 0.5], ["Pt", "1c", 0.5, 0.5, 0]], "relaxed_in": "r²SCAN", "starting_structure": "a calculated one from the Alexandria database"}, "values": {"filled_shells": {"Zr 4d": {"electrons_per_atom": 3.1, "centre_eV": -4.08, "lower_mark_eV": -6.4, "upper_mark_eV": -1.8}, "Ni 3d": {"electrons_per_atom": 8.9, "centre_eV": -2.55, "lower_mark_eV": -4.3, "upper_mark_eV": -1.5}, "Pt 5d": {"electrons_per_atom": 8.9, "centre_eV": -4.78, "lower_mark_eV": -6.2, "upper_mark_eV": -2.3}}, "states_at_the_fermi_level_per_eV_per_atom": null, "mean_states_per_eV_per_atom_in_ranges_from_the_fermi_level": {"−1.5 to 0 eV": 0.42, "−0.3 to 0 eV": 0.08, "0 to 0.3 eV": 0.84, "0 to 1.5 eV": 1.09}, "shares_at_the_fermi_level_percent": {"Ni 3d": 42, "Zr 4d": 18, "Pt 5d": 2, "the rest": 38}, "states_at_the_fermi_level_per_eV_per_atom_of_its_element": null}, "ground_state": {"method": "r²SCAN", "program": "our DFT code", "energy_above_hull_meV_per_atom": 30, "magnetic_order": "none"}, "notes_on_the_results": {"notes": ["No value is given for the states at the Fermi level, since the states vary too steeply with energy there for an average to describe them.", "Within 1.5 eV of the Fermi level the density of states, per eV and atom and averaged over about 0.1 eV, is highest (1.66) at +0.55 eV. It stays above half of that from +0.18 to +1.28 eV. Within 1.5 eV of the Fermi level it is lowest (0.032) at −0.25 eV.", "The remaining notes are on the crystal's structure and ground state.", "The crystal lies 30 meV per atom above another structure of this formula, one built by analogy with a form of ZrPd₂Pt, in space group Cmcm."]}, "run_times": {"this_property": ["Our DFT code, r²SCAN single point with density of states (4 atoms, 810 k-points, 5,202-point k-mesh for the density of states): 42 s on 4 vCPUs (Intel Xeon)."]}}